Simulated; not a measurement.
{"subject": "Diffusion of O along the Σ7 (321)[-111] symmetric tilt boundary of Ta (bcc)", "series": ["Solutes and the host's own atoms diffusing along the Σ7 (321)[-111] symmetric tilt boundary of Ta (bcc), in which the moving element changes", "Diffusion of O along grain boundaries of Ta (bcc), in which the boundary changes", "Diffusion of O along the Σ7 (321)[-111] symmetric tilt boundary of metals, in which the host changes"], "method": "Plane-wave PAW r²SCAN, at a cutoff of 540 eV, with no spin–orbit coupling, zero-point energy, tunnelling or entropy. The periodic cell has 112 sites and one defect, 8.6 Å from its images. Its size is fixed, as are the atoms at its second boundary, 12.5 Å away. The perfect crystal's cell has 128 sites, and meshes that are about as dense. A learned potential proposed the defect's forms and the hops between them, some of several atoms at once, within about 4.5 Å of the boundary. An optimiser of ours then relaxed on r²SCAN's forces the forms that might be lowest, and the forms and saddles of the lowest routes, aiming at 0.03 eV/Å, on 5 k-points and with a Gaussian smearing of 0.25 eV. Those runs had no spin. Hops in which atoms pass from site to site in a ring round the cell were left out. Each relaxed hop was traced from end to end, in steps that move no atom by more than about 1 Å, so a short one may have no points but its ends and its top. No frequencies were calculated. Each energy is a single point on 29 k-points, with a search for lower electronic states, extrapolated from a smearing of 0.15 eV. There the program solves a few k-points and interpolates to the rest, and the search's trials take a coarser mesh. The other methods are such single points on r²SCAN's deciding structures, on 29 k-points, scaled to their own volume of Ta: PBEsol (510 eV, lengths × 0.9924) and RPBE (510 eV, lengths × 1.0104). Lengths, charges and moments are r²SCAN's. A route is a chain of hops that carries O on without end, at least partly along the named direction, and its migration barrier is its highest point over that defect's lowest form. Each activation energy counts from the lowest state in its own cell, so where the boundary binds the mover it can have a higher one than the crystal and still carry more. An activation energy adds the cost of forming that defect from the lowest state of O in the same cell, with the host's atoms taken from or given to the perfect crystal. O was made to travel only as an interstitial.", "known_errors": "In random cases without a gap, a second search, twice as hard and on another potential, changed the easiest direction's value by 0.03 eV on average (2% of the mean value), and by over 0.1 eV in 4 of 32, and the other direction's by 0.02 eV on average (1% of the mean value), and by over 0.1 eV in 3 of 32. In tests, mostly of metals' grain boundaries, a new search in a cell of about twice the area changed the easiest direction's value by 0.15 eV on average (8% of the mean value), and by over 0.1 eV in 7 of 12, and the other direction's by 0.13 eV on average (6% of the mean value), and by over 0.1 eV in 3 of 11. One ordered boundary or interface at 0 K isn't a real one, which is more disordered and has many routes.", "lab_check": "This sort missed its lab check, of activation energies in metals. Differences between guests in one metal were off by 0.41 eV, or 148% of their measured size. Differences between metals' self-diffusion were off by 0.50 eV, or 54% of their measured size. Most guests' measurements are of the triple product, which includes segregation, and were compared with the route's top over the guest in the perfect crystal. The median of three of our higher-energy boundaries stood for a polycrystal. Each was taken in its easiest direction, though a real polycrystal needs the harder ones too.", "clean_boundary": {"method": "r²SCAN", "crystal": "bcc", "sigma": 7, "disorientation_deg": 38.21, "energy_J_m2": 1.229, "excess_volume_A": 0.09, "work_of_separation_J_m2": 4.46, "roomiest_hole_radius_A": 2.05, "roomiest_hole_radius_in_the_bulk_A": 1.85, "repeat_in_coincidence_cells": 1, "found_by": "A search of 2,193 trials on interatomic potentials, ranked by the learned PET-MAD, varied the grains' slide, the boundary's number of atoms and its repeat, at the crystal's composition. r²SCAN relaxed the lowest candidates, and this is the lowest of those that ended soundly, or the simplest that ties with it."}, "doubts": ["Some of these results are doubtful; see the notes after them."], "in_the_perfect_crystal": [{"defect": "O on a site", "searched": {"PET-MAD": {"starts": 5, "forms": 1}, "r²SCAN": {"forms": 1}}, "forms": [{"form": "A", "O": {"neighbours_A": {"Ta": [2.11, 2.17, 2.17, 2.17, 2.17]}, "next_atom_beyond_those_A": 3.71, "Voronoi_volume_A3": 13.7, "from_the_nearest_Ta_site_A": 1.55, "Bader_charge_e": -1.38}, "over_the_lowest_form_eV": {"r²SCAN": 0.0}}], "lowest_form_over_the_lowest_state_of_O_here_eV": {"r²SCAN": 2.17, "PBEsol": 2.11, "RPBE": 1.92}}, {"defect": "O as an interstitial", "searched": {"PET-MAD": {"starts": 18, "forms": 1, "paths": 9}, "r²SCAN": {"forms": 1, "paths": 1}}, "forms": [{"form": "A", "O": {"neighbours_A": {"Ta": [2.02, 2.03, 2.27, 2.27, 2.27, 2.28]}, "next_atom_beyond_those_A": 3.7, "Voronoi_volume_A3": 10.5, "Bader_charge_e": -1.43}, "over_the_lowest_form_eV": {"r²SCAN": 0.0}}], "lowest_form_over_the_lowest_state_of_O_here_eV": {"r²SCAN": 0.0, "PBEsol": 0.0, "RPBE": 0.0}, "main_hops": [{"hop": 1, "between_forms": ["A", "A"], "atoms_that_move_A": [["O", 1.65]], "O_at_the_top": {"neighbours_A": {"Ta": [2.03, 2.03, 2.03, 2.03]}, "next_atom_beyond_those_A": 3.07, "Voronoi_volume_A3": 11.5, "Bader_charge_e": -1.38}, "top_over_its_two_ends_eV": {"r²SCAN": [1.07, 1.07]}, "top_over_the_lowest_form_eV": {"r²SCAN": 1.07}}], "lowest_route_in_any_direction": {"hops_in_a_repeat": 2, "repeat_A": 3.3, "highest_hop": 1, "migration_barrier_eV": {"r²SCAN": 1.07, "PBEsol": 1.04, "RPBE": 0.89}}}], "at_the_boundary": [{"defect": "O on a site", "searched": {"PET-MAD": {"starts": 26, "forms": 9}, "r²SCAN": {"forms": 1}}, "forms": [{"form": "A", "O": {"height_A": 3.56, "neighbours_A": {"Ta": [2.19, 2.23, 2.24, 2.24, 2.26, 2.28]}, "next_atom_beyond_those_A": 3.57, "Voronoi_volume_A3": 12.0, "from_the_nearest_Ta_site_A": 1.25, "Bader_charge_e": -1.41}, "host_atoms_well_off_their_sites": 1, "over_the_lowest_form_eV": {"r²SCAN": 0.0}}], "lowest_form_over_the_lowest_state_of_O_here_eV": {"r²SCAN": 1.54, "PBEsol": 1.44, "RPBE": 1.42}}, {"defect": "O as an interstitial", "searched": {"PET-MAD": {"starts": 138, "forms": 35, "paths": 539}, "r²SCAN": {"forms": 10, "paths": 5, "further_tops_looked_at": 14}}, "forms": [{"form": "A", "O": {"height_A": 1.99, "neighbours_A": {"Ta": [2.1, 2.1, 2.23, 2.26, 2.26, 2.36]}, "next_atom_beyond_those_A": 3.44, "Voronoi_volume_A3": 11.0, "Bader_charge_e": -1.42}, "over_the_lowest_form_eV": {"r²SCAN": 0.0}}, {"form": "B", "O": {"height_A": 3.66, "neighbours_A": {"Ta": [2.08, 2.08, 2.17, 2.18, 2.3, 2.32]}, "next_atom_beyond_those_A": 3.51, "Voronoi_volume_A3": 10.6, "Bader_charge_e": -1.43}, "over_the_lowest_form_eV": {"r²SCAN": 0.05}}, {"form": "C", "O": {"height_A": 1.42, "neighbours_A": {"Ta": [2.08, 2.09, 2.11, 2.21, 2.27]}, "next_atom_beyond_those_A": 3.08, "Voronoi_volume_A3": 12.0, "Bader_charge_e": -1.39}, "over_the_lowest_form_eV": {"r²SCAN": 0.23}}, {"form": "D", "O": {"height_A": 0.57, "neighbours_A": {"Ta": [2.07, 2.09, 2.14, 2.18, 2.25]}, "next_atom_beyond_those_A": 2.94, "Voronoi_volume_A3": 11.8, "Bader_charge_e": -1.4}, "over_the_lowest_form_eV": {"r²SCAN": 0.28}}, {"form": "E", "O": {"height_A": 4.73, "neighbours_A": {"Ta": [2.04, 2.05, 2.25, 2.26, 2.28, 2.31]}, "next_atom_beyond_those_A": 3.55, "Voronoi_volume_A3": 10.6, "Bader_charge_e": -1.42}, "over_the_lowest_form_eV": {"r²SCAN": 0.3}}, {"form": "F", "O": {"height_A": 4.36, "neighbours_A": {"Ta": [2.03, 2.04, 2.23, 2.24, 2.27, 2.31]}, "next_atom_beyond_those_A": 3.6, "Voronoi_volume_A3": 10.4, "Bader_charge_e": -1.43}, "over_the_lowest_form_eV": {"r²SCAN": 0.4}}, {"form": "G", "O": {"height_A": 4.82, "neighbours_A": {"Ta": [2.01, 2.01, 2.26, 2.29, 2.29, 2.3]}, "next_atom_beyond_those_A": 3.64, "Voronoi_volume_A3": 10.5, "Bader_charge_e": -1.42}, "over_the_lowest_form_eV": {"r²SCAN": 0.55}}], "lowest_form_over_the_lowest_state_of_O_here_eV": {"r²SCAN": 0.0, "PBEsol": 0.0, "RPBE": 0.0}, "main_hops": [{"hop": 1, "between_forms": ["D", "C"], "atoms_that_move_A": [["O", 1.82]], "O_at_the_top": {"height_A": 0.73, "neighbours_A": {"Ta": [2.04, 2.06, 2.07, 2.16]}, "next_atom_beyond_those_A": 2.93, "Voronoi_volume_A3": 12.9, "Bader_charge_e": -1.37}, "top_over_its_two_ends_eV": {"r²SCAN": [0.52, 0.58]}, "top_over_the_lowest_form_eV": {"r²SCAN": 0.81}}, {"hop": 2, "between_forms": ["C", "D"], "atoms_that_move_A": [["O", 1.99]], "O_at_the_top": {"height_A": 1.16, "neighbours_A": {"Ta": [2.01, 2.02, 2.05, 2.46, 2.54]}, "next_atom_beyond_those_A": 3.16, "Voronoi_volume_A3": 13.0, "Bader_charge_e": -1.35}, "top_over_its_two_ends_eV": {"r²SCAN": [0.62, 0.57]}, "top_over_the_lowest_form_eV": {"r²SCAN": 0.85}}, {"hop": 3, "between_forms": ["G", "E"], "atoms_that_move_A": [["O", 3.69]], "O_at_the_top": {"height_A": 4.93, "neighbours_A": {"Ta": [2.0, 2.0, 2.03, 2.07]}, "next_atom_beyond_those_A": 2.94, "Voronoi_volume_A3": 11.6, "Bader_charge_e": -1.38}, "top_over_its_two_ends_eV": {"r²SCAN": [0.89, 1.14]}, "top_over_the_lowest_form_eV": {"r²SCAN": 1.44}}, {"hop": 4, "between_forms": ["F", "E"], "atoms_that_move_A": [["O", 2.19]], "O_at_the_top": {"height_A": 5.01, "neighbours_A": {"Ta": [2.01, 2.02, 2.04, 2.04]}, "next_atom_beyond_those_A": 2.97, "Voronoi_volume_A3": 11.4, "Bader_charge_e": -1.38}, "top_over_its_two_ends_eV": {"r²SCAN": [1.11, 1.21]}, "top_over_the_lowest_form_eV": {"r²SCAN": 1.51}}, {"hop": 5, "between_forms": ["G", "F"], "atoms_that_move_A": [["O", 2.45]], "O_at_the_top": {"height_A": 6.34, "neighbours_A": {"Ta": [2.01, 2.02, 2.02, 2.06]}, "next_atom_beyond_those_A": 2.91, "Voronoi_volume_A3": 11.4, "Bader_charge_e": -1.39}, "top_over_its_two_ends_eV": {"r²SCAN": [1.12, 1.27]}, "top_over_the_lowest_form_eV": {"r²SCAN": 1.67}}], "lowest_route_along_[-111]": {"hops_in_a_repeat": 2, "repeat_A": {"[-111]": 2.86, "[1-45]": 0.0}, "highest_hop": 2, "migration_barrier_eV": {"r²SCAN": 0.85, "PBEsol": 0.83, "RPBE": 0.67}}, "lowest_route_along_[1-45]": {"hops_in_a_repeat": 3, "repeat_A": {"[-111]": 0.95, "[1-45]": 7.14}, "highest_hop": 5, "migration_barrier_eV": {"r²SCAN": 1.67, "PBEsol": 1.73, "RPBE": 1.5}}}], "result": {"in the perfect crystal": {"carried_in_r²SCAN_by": "O as an interstitial", "activation_energy_eV": {"r²SCAN": 1.07, "PBEsol": 1.04, "RPBE": 0.89}}, "along [-111]": {"carried_in_r²SCAN_by": "O as an interstitial", "activation_energy_eV": {"r²SCAN": 0.85, "PBEsol": 0.83, "RPBE": 0.67}}, "along [1-45]": {"carried_in_r²SCAN_by": "O as an interstitial", "activation_energy_eV": {"r²SCAN": 1.67, "PBEsol": 1.73, "RPBE": 1.5}}, "segregation_energy_eV_negative_if_bound": {"r²SCAN": -0.22, "PBEsol": -0.32, "RPBE": -0.24}, "easiest_top_over_the_lowest_state_in_the_perfect_crystal_eV": {"r²SCAN": 0.63, "PBEsol": 0.5, "RPBE": 0.43}, "easiest_direction_less_the_perfect_crystal_eV": {"r²SCAN": -0.22, "PBEsol": -0.21, "RPBE": -0.22}, "agreement": "The methods agree on the sign. In r²SCAN, PBEsol and RPBE the activation energy is lower along the boundary. They span 0.01 eV, or 5% of the largest.", "with_the_segregation_energy_counted": {"about": "That difference plus the segregation energy is the change in the activation energy of the flux of O, while it's dilute and in equilibrium with the perfect crystal. A strongly bound one soon fills its sites, and then gains less.", "easiest_direction_less_the_perfect_crystal_eV": {"r²SCAN": -0.44, "PBEsol": -0.53, "RPBE": -0.46}, "agreement": "The methods agree on the sign. In r²SCAN, PBEsol and RPBE that flux has a lower activation energy along the boundary. They span 0.09 eV, or 17% of the largest."}, "log10_rates": {"about": "The common logarithm of (kT/h) exp(−E/kT), per second, with that activation energy as E. The prefactor is assumed, and entropies and correlation are left out, so it may be off by a few powers of ten.", "at_100_C": {"easiest direction": {"r²SCAN": 1.4, "PBEsol": 1.7, "RPBE": 3.8, "spread": 2.4}, "perfect crystal": {"r²SCAN": -1.6, "PBEsol": -1.2, "RPBE": 0.9, "spread": 2.5}}, "at_400_C": {"easiest direction": {"r²SCAN": 6.8, "PBEsol": 6.9, "RPBE": 8.1, "spread": 1.3}, "perfect crystal": {"r²SCAN": 5.1, "PBEsol": 5.4, "RPBE": 6.5, "spread": 1.4}}}}, "structures": {"of": "O as an interstitial, at the boundary, relaxed in r²SCAN", "cell_A": [[6.6781, -7.1392, 0.0], [4.7701, 7.1392, 0.0], [0.0, 0.0, 24.9164]], "boundary_at_z_A": 12.46, "symbols": "Ta Ta Ta Ta Ta Ta Ta Ta Ta Ta Ta Ta Ta Ta Ta Ta Ta Ta Ta Ta Ta Ta Ta Ta Ta Ta Ta Ta Ta Ta Ta Ta Ta Ta Ta Ta Ta Ta Ta Ta Ta Ta Ta Ta Ta Ta Ta Ta Ta Ta Ta Ta Ta Ta Ta Ta Ta Ta Ta Ta Ta Ta Ta Ta Ta Ta Ta Ta Ta Ta Ta Ta Ta Ta Ta Ta Ta Ta Ta Ta Ta Ta Ta Ta Ta Ta Ta Ta Ta Ta Ta Ta Ta Ta Ta Ta Ta Ta Ta Ta Ta Ta Ta Ta Ta Ta Ta Ta Ta Ta Ta Ta O", "lowest_form_A": [[-0.51, 6.14, 0.26], [2.26, 1.54, 0.47], [1.09, 3.95, 1.72], [1.59, 3.8, 23.85], [2.35, 6.14, 0.26], [5.12, 1.54, 0.47], [3.96, 3.95, 1.72], [4.46, 3.8, 23.85], [5.21, 6.14, 0.26], [7.98, 1.54, 0.47], [6.82, 3.95, 1.72], [7.32, 3.8, 23.85], [8.07, 6.14, 0.26], [10.85, 1.54, 0.47], [9.68, 3.95, 1.72], [10.18, 3.8, 23.85], [0.37, 6.63, 2.69], [0.24, 1.99, 3.42], [2.2, 4.51, 4.36], [1.24, 7.09, 5.24], [1.2, 2.54, 6.09], [0.3, 5.05, 7.04], [0.22, 0.44, 7.81], [2.19, 3.06, 8.76], [1.3, 5.52, 9.89], [1.1, 0.87, 10.29], [0.3, 3.34, 11.38], [2.38, 1.03, 12.7], [-0.44, 5.65, 12.66], [0.82, 3.18, 14.2], [1.58, 0.5, 15.14], [1.88, 5.08, 16.12], [-0.24, 2.6, 16.84], [0.73, 0.03, 17.73], [0.74, 4.57, 18.62], [1.65, 2.07, 19.54], [1.72, 6.7, 20.3], [-0.27, 4.1, 21.22], [0.6, 1.64, 22.36], [0.81, 6.29, 22.78], [3.24, 6.62, 2.69], [3.1, 2.0, 3.42], [5.06, 4.51, 4.36], [4.1, 7.09, 5.24], [4.06, 2.54, 6.1], [3.16, 5.04, 7.05], [3.08, 0.45, 7.83], [5.04, 3.06, 8.75], [4.17, 5.52, 9.94], [3.95, 0.87, 10.32], [3.16, 3.38, 11.42], [5.25, 1.05, 12.72], [2.5, 5.64, 13.03], [3.71, 3.16, 14.2], [4.43, 0.47, 15.14], [4.62, 5.12, 15.91], [2.65, 2.55, 16.86], [3.59, 0.01, 17.71], [3.61, 4.58, 18.59], [4.51, 2.07, 19.52], [4.58, 6.7, 20.3], [2.6, 4.09, 21.23], [3.46, 1.64, 22.37], [3.67, 6.28, 22.78], [6.1, 6.62, 2.69], [5.97, 2.0, 3.42], [7.93, 4.51, 4.36], [6.96, 7.09, 5.25], [6.92, 2.54, 6.09], [6.02, 5.05, 7.04], [5.94, 0.45, 7.8], [7.9, 3.05, 8.72], [7.02, 5.51, 9.86], [6.8, 0.89, 10.28], [6.02, 3.37, 11.38], [8.12, 1.07, 12.64], [5.37, 5.6, 12.97], [6.56, 3.18, 14.17], [7.33, 0.41, 15.09], [7.44, 5.11, 15.88], [5.51, 2.57, 16.82], [6.46, 0.01, 17.7], [6.48, 4.58, 18.56], [7.37, 2.08, 19.5], [7.45, 6.69, 20.29], [5.46, 4.09, 21.21], [6.32, 1.64, 22.35], [6.54, 6.28, 22.78], [8.96, 6.63, 2.69], [8.83, 1.99, 3.41], [10.79, 4.51, 4.36], [9.82, 7.1, 5.24], [9.79, 2.54, 6.08], [8.88, 5.05, 7.03], [8.8, 0.44, 7.8], [10.78, 3.05, 8.72], [9.88, 5.5, 9.81], [9.67, 0.88, 10.27], [8.89, 3.38, 11.36], [10.96, 1.0, 12.67], [8.21, 5.61, 12.93], [9.4, 3.15, 14.15], [10.19, 0.5, 15.15], [10.33, 5.1, 15.86], [8.34, 2.59, 16.81], [9.33, 0.05, 17.74], [9.33, 4.58, 18.56], [10.22, 2.08, 19.52], [10.3, 6.69, 20.29], [8.32, 4.09, 21.21], [9.18, 1.64, 22.36], [9.39, 6.28, 22.77], [0.63, 5.39, 14.45]], "top_of_the_easiest_route_A": [[-0.51, 6.14, 0.26], [2.26, 1.54, 0.47], [1.09, 3.95, 1.72], [1.59, 3.8, 23.85], [2.35, 6.14, 0.26], [5.12, 1.54, 0.47], [3.96, 3.95, 1.72], [4.46, 3.8, 23.85], [5.21, 6.14, 0.26], [7.98, 1.54, 0.47], [6.82, 3.95, 1.72], [7.32, 3.8, 23.85], [8.07, 6.14, 0.26], [10.85, 1.54, 0.47], [9.68, 3.95, 1.72], [10.18, 3.8, 23.85], [0.38, 6.61, 2.69], [0.25, 1.98, 3.41], [2.21, 4.49, 4.36], [1.25, 7.06, 5.24], [1.22, 2.52, 6.09], [0.31, 5.01, 7.05], [0.25, 0.42, 7.82], [2.2, 3.03, 8.76], [1.31, 5.49, 9.89], [1.15, 0.84, 10.32], [0.33, 3.35, 11.41], [2.43, 1.06, 12.75], [-0.27, 5.62, 13.05], [0.87, 3.2, 14.2], [1.61, 0.51, 15.19], [1.7, 5.16, 15.92], [-0.25, 2.64, 16.85], [0.71, 0.06, 17.73], [0.73, 4.62, 18.58], [1.62, 2.11, 19.53], [1.7, 6.72, 20.3], [-0.28, 4.11, 21.22], [0.59, 1.65, 22.36], [0.8, 6.29, 22.78], [3.24, 6.61, 2.69], [3.11, 1.98, 3.41], [5.07, 4.49, 4.34], [4.12, 7.07, 5.24], [4.08, 2.51, 6.08], [3.16, 5.01, 7.02], [3.11, 0.43, 7.81], [5.08, 3.02, 8.73], [4.2, 5.47, 9.87], [3.98, 0.96, 10.31], [3.21, 3.36, 11.42], [5.28, 1.03, 12.71], [2.57, 5.62, 12.99], [3.74, 3.2, 14.21], [4.49, 0.55, 15.2], [4.57, 5.16, 15.92], [2.6, 2.64, 16.86], [3.57, 0.06, 17.74], [3.59, 4.62, 18.58], [4.49, 2.11, 19.53], [4.57, 6.72, 20.3], [2.59, 4.11, 21.23], [3.45, 1.66, 22.36], [3.67, 6.29, 22.78], [6.1, 6.62, 2.69], [5.98, 1.97, 3.41], [7.94, 4.49, 4.35], [6.98, 7.08, 5.23], [6.94, 2.49, 6.06], [6.02, 5.01, 6.95], [5.97, 0.4, 7.81], [7.94, 2.94, 8.66], [6.99, 5.46, 9.59], [6.84, 0.86, 10.31], [6.06, 3.36, 11.39], [8.14, 1.01, 12.72], [5.38, 5.62, 13.03], [6.58, 3.17, 14.23], [7.34, 0.52, 15.19], [7.43, 5.14, 15.94], [5.47, 2.64, 16.86], [6.44, 0.06, 17.74], [6.46, 4.62, 18.59], [7.35, 2.11, 19.54], [7.43, 6.72, 20.31], [5.45, 4.11, 21.23], [6.32, 1.65, 22.36], [6.53, 6.29, 22.78], [8.96, 6.62, 2.69], [8.84, 1.98, 3.41], [10.8, 4.49, 4.36], [9.84, 7.07, 5.24], [9.81, 2.5, 6.09], [8.89, 5.02, 7.02], [8.83, 0.39, 7.81], [10.79, 3.02, 8.76], [9.9, 5.51, 9.86], [9.73, 0.78, 10.31], [8.98, 3.24, 11.36], [11.02, 1.01, 12.7], [8.34, 5.66, 13.18], [9.46, 3.18, 14.19], [10.19, 0.52, 15.17], [10.29, 5.16, 15.92], [8.34, 2.63, 16.86], [9.3, 0.06, 17.73], [9.32, 4.62, 18.59], [10.21, 2.11, 19.53], [10.29, 6.72, 20.31], [8.31, 4.11, 21.23], [9.18, 1.65, 22.36], [9.39, 6.29, 22.78], [3.2, -2.11, 11.3]]}, "notes_on_the_results": {"doubts": ["For O on a site, at the boundary: the host can rebuild around it into a structure that is 0.20 eV lower in r²SCAN, at the relaxations' settings. That was set aside, so its forms here are only metastable."]}, "run_times": ["search for forms and paths on the learned potential PET-MAD, 12 runs (112 to 129 atoms): 2 to 375 s each on 8 vCPUs (AMD EPYC, Intel Xeon).", "search for forms and paths on the learned potential PET-MAD (113 atoms): 1,510 s on 16 vCPUs (Intel Xeon).", "force constants on the learned potential PET-MAD, from which DFT's optimiser starts, 8 runs (112 to 113 atoms): 24 to 91 s each on 8 vCPUs (AMD EPYC, Intel Xeon).", "r²SCAN relaxations of forms, paths and saddles in the DFT code, 11 runs (112 to 113 atoms): 18 to 182 s each on one H100.", "r²SCAN single point, with a search for lower electronic states, in the DFT code, 18 runs (112 to 129 atoms): 55 to 74 s each on one H100.", "PBEsol stresses of the perfect crystal, for its lattice, in the DFT code (1 atoms): 38 s on 16 vCPUs (Intel Xeon).", "PBEsol single point, with a search for lower electronic states, in the DFT code, 11 runs (112 to 129 atoms): 20 to 40 s each on one H100.", "RPBE stresses of the perfect crystal, for its lattice, in the DFT code (1 atoms): 9 s on 16 vCPUs (Intel Xeon).", "RPBE single point, with a search for lower electronic states, in the DFT code, 11 runs (112 to 129 atoms): 21 to 43 s each on one H100.", "r²SCAN relaxations of forms, paths and saddles in the DFT code, in which at least one calculation stopped for want of memory, 3 runs: 539 to 636 s each on 8 vCPUs (AMD EPYC 9755).", "r²SCAN relaxations of forms, paths and saddles in the DFT code, 3 runs (128 to 129 atoms): 620 to 1,232 s each on 16 vCPUs (Intel Xeon 6975P-C)."]}